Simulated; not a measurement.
{"formula": "ScTaP2", "space_group": "R3m", "property": "orbital make-up of the electronic states", "method": {"name": "r²SCAN, with Löwdin's projections of the states", "program": "our DFT code", "known_error": "In our tests on 61 crystals, our DFT code and VASP agreed within 0.05 eV on a centre and 1 point on a share nine times in ten, but another choice of orbitals often changes a share by 10 to 60% of itself, and typically moves a centre by 0.1 eV, or by 0.3 for an early metal's d and 0.7 for a metal's p."}, "notes": ["Our DFT code projects the states on free atoms' orbitals, made orthogonal by Löwdin's method, and our own script averages over energy, so counts and shares are approximate.", "A shell's centre is the mean energy of the middle 80% of its filled states, over all its element's atoms, and its marks are the means around their 10% and 90% points. Its count includes its share of the bonds, so a formally empty shell has one too.", "Energies are from the Fermi level, and states are counted down to −17 eV. A shell may have gaps between its marks, so its centre is a mean and needn't be a level. Weight in a distant band can pull a mark far out, and the centre too.", "Densities of states are of both spins, and are converged to about 5%, except beside narrow peaks and in dips. Those at the Fermi level are averaged over about 0.1 eV, so beside a steep edge they take in its tail.", "The rest of the states lies in shells that aren't named, such as most elements' outer s, or in no orbital, as between the atoms. Most metals' empty p shells aren't projected on, so their neighbours' counts and shares take in part of that weight.", "The d shell of Sc is wide enough to take in part of the neighbours' states, so its weight in the filled states and at the Fermi level can be too high.", "These states are calculated without spin–orbit coupling, which would split Ta 5d."], "structure": {"cell": {"a": 3.553, "c": 18.799}, "sites": [["Sc", "3a", 0, 0, 0], ["Ta", "3a", 0, 0, 0.1744], ["P", "3a", 0, 0, 0.4257], ["P", "3a", 0, 0, 0.5846]], "relaxed_in": "r²SCAN", "starting_structure": "a calculated one from the Alexandria database"}, "values": {"filled_shells": {"Sc 3d": {"electrons_per_atom": 1.9, "centre_eV": -3.42, "lower_mark_eV": null, "upper_mark_eV": -1.2}, "Ta 5d": {"electrons_per_atom": 4.1, "centre_eV": -3.38, "lower_mark_eV": null, "upper_mark_eV": -1.0}, "P 3p": {"electrons_per_atom": 3.8, "centre_eV": -4.12, "lower_mark_eV": -6.2, "upper_mark_eV": -2.4}}, "states_at_the_fermi_level_per_eV_per_atom": 0.031, "mean_states_per_eV_per_atom_in_ranges_from_the_fermi_level": {"−1.5 to 0 eV": 0.29, "−0.3 to 0 eV": 0.032, "0 to 0.3 eV": 0.15, "0 to 1.5 eV": 0.58}, "shares_at_the_fermi_level_percent": {"Sc 3d": 54, "Ta 5d": 36, "P 3p": 6, "the rest": 4}, "states_at_the_fermi_level_per_eV_per_atom_of_its_element": {"Sc 3d": 0.067, "Ta 5d": 0.044, "P 3p": 0.004}}, "ground_state": {"method": "r²SCAN", "program": "our DFT code", "energy_above_hull_meV_per_atom": 84, "magnetic_order": "none"}, "notes_on_the_results": {"notes": ["Part of Sc 3d lies far down, among the s bands, which pull its lower mark down to −8.5 eV, so that isn't given as a value.", "Part of Ta 5d lies far down, among the s bands, which pull its lower mark down to −8.5 eV, so that isn't given as a value.", "Within 1.5 eV of the Fermi level the density of states, per eV and atom and averaged over about 0.1 eV, is highest (0.89) at +0.90 eV. Within 1.5 eV of the Fermi level it is lowest (0.020) at −0.10 eV."]}, "run_times": {"this_property": ["Our DFT code, r²SCAN single point with density of states (4 atoms, 12×12×12 k-mesh, 22×22×22 k-mesh for the density of states): 19 s on 16 vCPUs (AMD EPYC)."]}}